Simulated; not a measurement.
{"formula": "LaMg6Ag6", "space_group": "Immm", "property": "plasma frequency and Fermi velocity", "method": {"name": "r²SCAN", "program": "The DFT code and BoltzTraP2 26.3.1", "known_error": "In our tests on 28 metals, its plasma frequencies missed the measured ones by 13% in the median and were mostly too high, most of all in the magnets Fe and FeSn, at 1.7 and 2.6 times the measured."}, "notes": ["BoltzTraP2 interpolated the bands from 7480 irreducible k-points. The sums over the Fermi surface are at 300 K, without spin–orbit coupling. The plasma frequency is Drude's, unscreened. All electrons are taken to have one mean free path λ, which isn't calculated. Correlations that make electrons heavier are left out."], "structure": {"cell": {"a": 5.54, "b": 9.617, "c": 9.974}, "sites": [["La", "2a", 0, 0, 0], ["Mg", "4g", 0, 0.345, 0], ["Mg", "4i", 0, 0, 0.3495], ["Mg", "4j", 0.5, 0, 0.1995], ["Ag", "4h", 0, 0.2774, 0.5], ["Ag", "8k", 0.25, 0.25, 0.25]], "relaxed_in": "r²SCAN", "starting_structure": "a calculated one from the Alexandria database"}, "values": {"plasma_frequency_eV": 3.99, "rms_fermi_velocity_1e5_m_per_s": 4.9, "resistivity_times_mean_free_path_1e-16_ohm_m2": 16.6, "lowest_plasma_frequency_eV": 3.94, "highest_plasma_frequency_eV": 4.05, "resistivity_times_mean_free_path_along_best_axis_1e-16_ohm_m2": 15.9, "resistivity_times_mean_free_path_along_worst_axis_1e-16_ohm_m2": 17.4}, "ground_state": {"method": "r²SCAN", "program": "dft", "energy_above_hull_meV_per_atom": 48, "magnetic_order": "none"}, "notes_on_the_results": {"notes": ["The plasma frequency is 4.05 eV along c, 3.97 along a and 3.94 along b, with a root mean square of 3.99. On their own k-mesh, these sums have 0.52 states per eV and atom at the Fermi level.", "The resistivity times λ is 15.9 × 10⁻¹⁶ Ω m² along c, 16.5 along b and 17.4 along a, with a harmonic mean of 16.6."]}, "run_times": {"this_property": ["r²SCAN single point with band energies, 20 runs (13 atoms, 160 k-points): from 10 s (bands at 59 k-points) to 90 s (bands at 935 k-points) on 16 vCPUs (Intel Xeon), summing to 14 min.", "BoltzTraP2, band interpolation and Boltzmann transport, 5 runs (13 atoms, 8 bands): from 3 s (59 irreducible k-points) to 56 s (2,702 irreducible k-points) on 4 vCPUs (AMD EPYC), summing to 79 s.", "BoltzTraP2, band interpolation and Boltzmann transport (13 atoms, 8 bands, 7,480 irreducible k-points): 3.0 min on 32 vCPUs (AMD EPYC).", "Together these used 5.4 vCPU-hours."]}}